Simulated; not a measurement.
{"formula": "Cd2I3Br", "space_group": "Pmm2", "property": "electric field gradients and quadrupole couplings", "method": {"name": "r²SCAN+rVV10", "program": "dft", "known_error": "In our tests on 74 crystals, 83 quadrupole couplings of various elements lay typically 10% from the measured ones, and within 25% four times in five, though small ones can be far off."}, "notes": ["The gradients are for atoms at rest. Vzz is the tensor's principal value of largest size. A coupling is the size of eQVzz/h, for the isotope's tabulated quadrupole moment Q (Stone, IAEA, INDC(NDS)-0833, 2021). A site's number counts its element's sites in the structure's order.", "Spin–orbit coupling is left out, which can move the gradients at and beside I. In our tests it moved some heavy elements' by next to nothing, and Bi's in Bi₂Se₃ by over half.", "The remaining notes are on the crystal's structure and ground state.", "The gap of a halide in r²SCAN+rVV10 is typically 25 to 35% too narrow, by our tests.", "With spin–orbit coupling a gap in r²SCAN+rVV10 is usually too narrow, so it needn't be nearer the real one than the gap without."], "caution": "Some of these results are doubtful; see the notes after them.", "structure": {"cell": {"a": 4.312, "b": 4.38, "c": 12.226}, "sites": [["Cd", "1a", 0, 0, 0], ["Cd", "1d", 0.5, 0.5, 0.4797], ["I", "1b", 0, 0.5, 0.3345], ["I", "1b", 0, 0.5, 0.858], ["I", "1c", 0.5, 0, 0.6231], ["Br", "1c", 0.5, 0, 0.1242]], "relaxed_in": "r²SCAN+rVV10", "starting_structure": "a calculated one from the Open Quantum Materials Database"}, "values": {"sites": {"Cd1": {"Vzz_1e21_V_per_m2": -0.62, "asymmetry": 0.93}, "Cd2": {"Vzz_1e21_V_per_m2": -1.79, "asymmetry": 0.27}, "I1": {"Vzz_1e21_V_per_m2": -39.5, "asymmetry": 0.33, "isotope": "127I", "quadrupole_coupling_size_MHz": 658, "highest_NQR_line_MHz": 193}, "I2": {"Vzz_1e21_V_per_m2": -40.4, "asymmetry": 0.44, "isotope": "127I", "quadrupole_coupling_size_MHz": 673, "highest_NQR_line_MHz": 195}, "I3": {"Vzz_1e21_V_per_m2": -39.4, "asymmetry": 0.47, "isotope": "127I", "quadrupole_coupling_size_MHz": 656, "highest_NQR_line_MHz": 189}, "Br": {"Vzz_1e21_V_per_m2": -24.7, "asymmetry": 0.86, "Vzz_axis": "along b", "isotope": "79Br", "quadrupole_coupling_size_MHz": 184, "highest_NQR_line_MHz": 103}}}, "ground_state": {"method": "r²SCAN+rVV10", "program": "dft", "energy_above_hull_meV_per_atom": 48, "magnetic_order": "none"}, "notes_on_the_results": {"notes": ["By Löwdin's projections, Br's p orbital along the axis of Vzz holds 1.98 electrons, and the two across it 1.82 each on average. These counts move charge from anions to cations, so they compare only between sites with like neighbours, and to about 0.03 electron. In our tests an imbalance of under 0.2 electron followed the gradient poorly.", "Where the asymmetry is near 1, Vzz's sign and axis say little."]}, "run_times": {"this_property": ["r²SCAN+rVV10 single point with electric field gradients (6 atoms, 196 k-points): 22 s on 4 vCPUs (Intel Xeon).", "r²SCAN+rVV10 single point (6 atoms, 196 k-points): 33 s on 4 vCPUs (Intel Xeon).", "Together these used 3.7 vCPU-minutes."]}}